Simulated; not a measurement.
{"formula": "FeRuRh2", "space_group": "P4/mmm", "property": "orbital make-up of the electronic states", "method": {"name": "r²SCAN, with Löwdin's projections of the states", "program": "our DFT code", "known_error": "In our tests on 61 crystals, our DFT code and VASP agreed within 0.05 eV on a centre and 1 point on a share nine times in ten, but another choice of orbitals often changes a share by 10 to 60% of itself, and typically moves a centre by 0.1 eV, or by 0.3 for an early metal's d and 0.7 for a metal's p."}, "notes": ["Our DFT code projects the states on free atoms' orbitals, made orthogonal by Löwdin's method, and our own script averages over energy, so counts and shares are approximate.", "A shell's centre is the mean energy of the middle 80% of its filled states, over all its element's atoms, and its marks are the means around their 10% and 90% points. Its count includes its share of the bonds, so a formally empty shell has one too.", "Energies are from the Fermi level, and states are counted down to −12 eV. A shell may have gaps between its marks, so its centre is a mean and needn't be a level. Weight in a distant band can pull a mark far out, and the centre too.", "Densities of states are of both spins, and are converged to about 5%, except beside narrow peaks and in dips. Those at the Fermi level are averaged over about 0.1 eV, so beside a steep edge they take in its tail.", "The rest of the states lies in shells that aren't named, such as most elements' outer s, or in no orbital, as between the atoms. Most metals' empty p shells aren't projected on, so their neighbours' counts and shares take in part of that weight.", "The remaining notes are on the crystal's structure and ground state.", "r²SCAN puts the magnetic metals Cr, Fe and Co too low in energy beside many of their compounds, so one that has been made can seem unstable, most of all where that element is among its competing phases.", "r²SCAN can give a metal moments that are too large, or that the real one lacks, and can choose the wrong order."], "caution": "The crystal's structure or ground state is in some doubt; see the notes after the results.", "structure": {"cell": {"a": 2.697, "c": 7.34}, "sites": [["Fe", "1a", 0, 0, 0], ["Ru", "1b", 0, 0, 0.5], ["Rh", "2h", 0.5, 0.5, 0.2439]], "relaxed_in": "r²SCAN", "starting_structure": "a calculated one from the Alexandria database"}, "values": {"filled_shells": {"Fe 3d": {"electrons_per_atom": 6.5, "centre_eV": -3.67, "lower_mark_eV": -5.5, "upper_mark_eV": -1.0}, "Ru 4d": {"electrons_per_atom": 7.1, "centre_eV": -3.1, "lower_mark_eV": -5.6, "upper_mark_eV": -0.6}, "Rh 4d": {"electrons_per_atom": 8.2, "centre_eV": -3.22, "lower_mark_eV": -5.5, "upper_mark_eV": -0.9}}, "states_at_the_fermi_level_per_eV_per_atom": 0.72, "mean_states_per_eV_per_atom_in_ranges_from_the_fermi_level": {"−1.5 to 0 eV": 1.05, "−0.3 to 0 eV": 0.87, "0 to 0.3 eV": 0.84, "0 to 1.5 eV": 1.33}, "shares_at_the_fermi_level_percent": {"Ru 4d": 36, "Rh 4d": 36, "Fe 3d": 21, "the rest": 7}, "states_at_the_fermi_level_per_eV_per_atom_of_its_element": {"Fe 3d": 0.61, "Ru 4d": 1.04, "Rh 4d": 0.52}}, "ground_state": {"method": "r²SCAN", "program": "our DFT code", "energy_above_hull_meV_per_atom": 96, "magnetic_order": "antiferromagnetic"}, "notes_on_the_results": {"notes": ["Within 1.5 eV of the Fermi level the density of states, per eV and atom and averaged over about 0.1 eV, is highest (1.96) at +1.00 eV. Within 1.5 eV of the Fermi level it is lowest (0.72) at the Fermi level.", "The remaining notes are on the crystal's structure and ground state.", "Against the structure on which the magnetic orders were first compared, the lowest one's relaxation strains the crystal by up to 1.6% and shifts atoms by up to 0.04 Å."]}, "run_times": {"this_property": ["Our DFT code, r²SCAN single point with density of states (8 atoms, 10×10×10 k-mesh, 18×18×18 k-mesh for the density of states, spin-polarised): 28 s on 16 vCPUs (AMD EPYC)."]}}